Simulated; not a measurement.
{"formula": "Y2NpO6", "space_group": "Immm", "property": "magnetic ground state among collinear orders", "method": {"name": "r²SCAN", "program": "dft", "known_error": "On compounds of Ce, Yb and the actinides in our tests, it told rightly whether a magnet has a net moment or is an antiferromagnet in 29 of 41, and gave moments to 30 of 43 that have no magnetic order."}, "notes": ["The moments are spins alone, and a site's is that within a sphere whose radius is about 0.4 of its atom's shortest bond.", "A label such as O2 counts that element's sites, in the structure's order.", "The values with spin–orbit coupling rest on a further run, with no atom moved and the spins started along c. All the others leave it out. A small change in an actinide's spin doesn't show that the coupling matters little.", "A partly filled 5f shell has several states in r²SCAN, and a calculation can end in one that is up to 0.1 eV per atom above the lowest, with another gap and another ranking of the magnetic orders.", "The moments on neptunium are the spins alone, without the orbital moment, which opposes the spin and is usually as large or larger. The real moments on neptunium, and their order, may be quite different, or they may vanish.", "r²SCAN puts the filled 5f levels of neptunium too high and the empty ones too low, so the real gap may be much wider than r²SCAN's, as it was by 1.5 to 2 eV in our tests of three dioxides.", "With spin–orbit coupling a gap in r²SCAN is usually too narrow, so it needn't be nearer the real one than the gap without."], "caution": "Some of these results are doubtful; see the notes after them.", "structure": {"cell": {"a": 3.872, "b": 5.301, "c": 10.925}, "sites": [["Y", "4i", 0, 0, 0.3359], ["Np", "2a", 0, 0, 0], ["O", "4h", 0, 0.2688, 0.5], ["O", "8l", 0, 0.2417, 0.1555]], "relaxed_in": "r²SCAN", "starting_structure": "a calculated one, made by putting other elements into a structure from the Materials Project or the Crystallography Open Database and relaxing it with the learned potential PET-OMat"}, "values": {"magnetic_order": "ferromagnetic", "kind_of_order_is_decided_in_this_method": false, "net_moment_μB_per_formula_unit": 1.0, "magnetisation_T": 0.1, "site_moments_μB": {"Np": 1.07, "O2": -0.05}, "with_spin_orbit": {"sizes_of_spin_moments_μB": {"Np": 0.99}, "net_spin_moment_μB_per_formula_unit": 0.96}, "without_it_on_the_same_k_points": {"sizes_of_spin_moments_μB": {"Np": 1.07}, "net_spin_moment_μB_per_formula_unit": 1.0}, "list_of_orders": [{"order": "spins opposed in none of the Np–Np pairs at 3.87 Å, all at 5.30 Å and half at 6.37 Å", "energy_meV_per_magnetic_atom": -0.2}, {"order": "spins opposed in none of the Np–Np pairs at 3.87 Å, half at 5.30 Å and 1/4 at 6.37 Å", "energy_meV_per_magnetic_atom": -0.1}, {"order": "spins opposed in none of the Np–Np pairs at 3.87 Å, half at 5.30 Å and 3/4 at 6.37 Å", "energy_meV_per_magnetic_atom": -0.1}, {"order": "spins opposed in none of the Np–Np pairs at 3.87 Å, none at 5.30 Å and half at 6.37 Å", "energy_meV_per_magnetic_atom": -0.1}, {"order": "parallel spins", "energy_meV_per_magnetic_atom": 0}, {"order": "spins opposed in all of the Np–Np pairs at 3.87 Å, all at 5.30 Å and half at 6.37 Å", "energy_meV_per_magnetic_atom": 18.5}]}, "ground_state": {"method": "r²SCAN", "program": "dft", "energy_above_hull_meV_per_atom": 0}, "notes_on_the_results": {"notes": ["By their coarse meshes of k-points, the list's energies can be several meV off.", "The magnetic order is undecided, since the lowest states are too close to rank with confidence. One of them has opposed spins and no net moment, and the values are for another.", "No state is clearly lower than this one, of those found from ten collinear starts. The list's distances and energies, per Np, are from rougher runs with fewer k-points, on the structure relaxed from parallel spins. With the full k-points, and relaxed only where that promised a gain, the best other state lies 0.2 meV per Np lower. That is so slight that parallel spins are shown by convention. The gap depends on the order: in r²SCAN and on the same k-points, another state, with opposed spins and no net moment, has a gap that is 0.09 eV wider. The list leaves out further states, from 0.0 up."]}}